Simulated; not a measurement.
{"formula": "AgZnF3", "space_group": "R-3c", "property": "large polarons", "method": {"name": "r²SCAN, by Fröhlich's model and Feynman's solution of it, from the band masses, the Born charges and the vibrations at Γ", "program": "dft", "known_error": "In our tests on six simple semiconductors and halides, the electrons' coupling lay within 20% of the value that follows from measurements in five (listed by Devreese, arXiv:cond-mat/0004497) and was half of it in CuCl (whose measured phonon we took from memory), and holes, edges of d or f bands and compounds of Pb, Bi or Po weren't tested."}, "notes": ["Masses are in electron masses, at the polar phonons' energy from each band edge, and α is the Fröhlich coupling. The model leaves out short-range forces, which can trap a carrier whatever its α.", "Here k is in the reciprocal vectors of the cell that is given.", "The remaining notes are on the crystal's structure and ground state.", "r²SCAN puts Cu's and Ag's filled d levels too high, so such a compound's gap is typically 1 to 2 eV too narrow, and can close."], "caution": "Some of these results are doubtful; see the notes after them.", "values": {"electron_frohlich_coupling": null, "electron_polaron_binding_meV": null, "electron_polaron_mass_m_e": null, "hole_frohlich_coupling": null, "hole_polaron_binding_meV": null, "hole_polaron_mass_m_e": null, "mean_longitudinal_polar_phonon_meV": null}, "structure": {"cell": {"a": 5.628, "c": 13.583}, "sites": [["Ag", "6a", 0, 0, 0.25], ["Zn", "6b", 0, 0, 0], ["F", "18e", 0.4259, 0, 0.25]], "relaxed_in": "r²SCAN", "starting_structure": "a calculated one from the Alexandria database"}, "ground_state": {"method": "r²SCAN", "program": "dft", "energy_above_hull_meV_per_atom": 0, "magnetic_order": "none"}, "notes_on_the_results": {"notes": ["A vibration at Γ is imaginary, at 35i cm⁻¹, so the crystal would distort. That vibration's kinetic energy is 93% F.", "ε∞ is 2.86. What follows is for the undistorted crystal, and leaves out any vibration that stays imaginary with the long wave's own field. By the others, 1/ε∞ − 1/ε₀, as a mean over directions, is 0.265. The longitudinal polar modes that screen most lie between 17 and 59 meV. One mean stands for them only roughly. Of all this, only ε∞ counts as a value.", "Electrons, at Γ: the conductivity mass is 0.43, and α uses ⟨√m⟩² = 0.43. Summed over the polar modes, α is 3.42, and with a mean phonon of 38 meV the length √(ħ/2mω) is 15.3 Å. The polaron is bound by 135 meV, and its mass is 0.90. None of these numbers for the electrons counts as a value, since the crystal would distort.", "Holes, at the zone-boundary point k = (0, 0.5, 1): the conductivity mass is 4.9, and α uses ⟨√m⟩² = 9.0. Summed over the polar modes, α is 15.90, and with a mean phonon of 37 meV the length √(ħ/2mω) is 3.4 Å. The polaron is bound by 1110 meV, and its mass is 20000. With the band's anisotropy, the coupling is taken to add to the polaron's mass as α = 21.77 would in a round band. By direction and band, the masses run from about 2.1 to 44 or more, so one mass stands for them only roughly. The polaron's binding and mass are unsure, since so strongly coupled a carrier may well trap itself and hop, which a large polaron's model doesn't describe. None of these numbers for the holes counts as a value, since the crystal would distort, and since in r²SCAN another valley at a point near k = (0, 0.5, 0.09), or a flat stretch of the band, lies within 0.05 eV of their edge, and the model leaves that out.", "The remaining notes are on the crystal's structure and ground state.", "Learned potentials relaxed some other structures of this formula and put them higher, and DFT didn't calculate them, so one may still be lower."]}, "run_times": {"this_property": ["r²SCAN DFPT Γ-point phonons, permittivity and Born charges with their ground state (10 atoms, 5×5×5 k-mesh, further k-points of its own for the field's response): 21 s on 16 vCPUs (Intel Xeon).", "r²SCAN single point with band energies, 4 runs (10 atoms, 4×4×4 k-mesh): from 5 s (bands at 12 k-points) to 8 s (bands at 105 k-points) on 4 vCPUs (Intel Xeon), summing to 24 s.", "Together these used 7.2 vCPU-minutes."]}}